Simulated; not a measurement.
{"formula": "AgAsSe", "space_group": "P2_1", "property": "relaxed structure and formation energy", "method": {"name": "r²SCAN", "program": "dft", "known_error": "On compounds other than oxides and halides in our tests, it missed measured formation enthalpies by 0.06 eV per atom and volumes by 1.6% on average. Its competing phases and elements may have used any of our builds. Put on one zero, their energies agreed within 0.13 meV per atom in nine of ten, but about one magnetic run in fifty ended in another state."}, "notes": ["A learned potential took the relaxation's first steps, and DFT finished it. No distortion of lower symmetry was looked for, except any that an order of spins or orbitals brings, so the crystal may be unstable against one.", "The hull is built from a list of measured and predicted phases of these elements, in the same method. Most of those were relaxed by a learned potential and then loosely by DFT, which in a few left the potential's cell as it was.", "In our tests the cohesive energies of 22 transition metals missed by 0.4 eV per atom on average, and a compound carries its elements' errors in proportion.", "The formation energy is relative to fcc Ag, black As (not its usual form) and trigonal Se.", "r²SCAN puts Cu's and Ag's filled d levels too high, so such a compound's gap is typically 0.6 to 1.1 eV too narrow, and can close."], "caution": "Some of these results are doubtful; see the notes after them.", "structure": {"cell": {"a": 4.782, "b": 3.822, "c": 7.853, "beta": 90.83}, "sites": [["Ag", "2a", 0.1452, 0, 0.3898], ["As", "2a", 0.329, 0.1382, 0.9854], ["Se", "2a", 0.3526, 0.2912, 0.6868]], "relaxed_in": "r²SCAN", "before_relaxation": {"source": "a calculated one from the Alexandria database", "space_group": "P2_1", "cell": {"a": 4.856, "b": 3.887, "c": 7.889, "beta": 91.78}, "sites": [["Ag", "2a", 0.156, 0, 0.397], ["As", "2a", 0.3297, 0.1476, 0.9877], ["Se", "2a", 0.3457, 0.3229, 0.6884]]}}, "values": {"formation_energy_eV_per_atom": -0.036, "energy_above_hull_meV_per_atom": 84, "cohesive_energy_eV_per_atom": 2.79, "band_gap_eV": 0.0, "states_at_fermi_level_per_eV_per_atom": 0.017, "unenhanced_sommerfeld_coefficient_mJ_per_K2_per_mol_of_atoms": 0.04, "density_g_per_cm3": 6.06, "volume_Å3_per_atom": 23.92, "magnetic_order": "none", "dimensions_of_bonding": 3, "is_polar": true, "nearest_neighbours_Å": {"As–Se": 2.42, "Ag–Se": 2.57}, "neighbours": {"Ag": "3 Se (1 at 2.57, 1 at 2.61 and 1 at 2.76 Å), 2 Ag at 2.94 Å and 1 As at 3.35 Å [AgSe₃As, with angles of 65 to 135°; 1 more As at 3.94 Å]", "As": "1 Se at 2.42 Å, 2 As at 2.52 Å and 1 Ag at 3.35 Å", "Se": "1 As at 2.42 Å and 3 Ag (1 at 2.57, 1 at 2.61 and 1 at 2.76 Å)"}, "lowest_mixture_of_other_formulas": [{"formula": "Ag3AsSe3", "space_group": "Pnma", "share_of_atoms": 0.778, "formation_energy_eV_per_atom": -0.153}, {"formula": "As", "share_of_atoms": 0.222}], "energy_above_that_mixture_meV_per_atom": 84}, "notes_on_the_results": {"notes": ["The states at the Fermi level are averaged over about 0.1 eV. The mesh of k-points doesn't resolve so few, so they and the Sommerfeld coefficient are only rough.", "Through its 3 Se, Ag shares corners with 6 Ag (Ag–Se–Ag 67 to 135°). That count leaves out As.", "Another structure of this formula, one from the Materials Project in space group Pnma, lies 53 meV per atom below the crystal. That structure has a formation energy of −0.089 eV per atom and 25.6 Å³ per atom, and is listed with 12 atoms in its primitive cell. On its own mesh of k-points, that structure's gap is zero in r²SCAN.", "No lower state came from starting with parallel spins.", "It has no gap, as the valence and conduction bands overlap, by at least 0.13 eV."]}, "run_times": {"relaxation_and_ground_state": ["The learned potential PET-MAD, first guess at the structure, which DFT may not use (6 atoms): 11 s on 4 vCPUs (Intel Xeon).", "r²SCAN single point, 5 runs (6 atoms): from 14 s (252 k-points, light settings) to 50 s (252 k-points, spin-polarised, light settings) on 4 vCPUs, summing to 2.5 min.", "r²SCAN relaxation (6 atoms, 256 k-points, 10 steps): 33 s on 16 vCPUs (AMD EPYC).", "r²SCAN single point with band energies, 2 runs (6 atoms, 320 k-points): 18 s (bands at 406 k-points) and 29 s (bands at 1,488 k-points) on 16 vCPUs (AMD EPYC).", "r²SCAN single point with band energies, 2 runs (6 atoms, 320 k-points): 36 s (bands at 20 k-points) and 48 s (bands at 10 k-points) on 4 vCPUs.", "Together these used 37 vCPU-minutes."]}}